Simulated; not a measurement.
{"series": "Knocking Cl, kicked with any ligands of its own, off bare cubic TaN(100), along the normal, after a modification (2 in the cell, or 2.6 per nm²)", "what_changes": "the modifier, and with it the site", "about": "These values are gathered from the members' own records, and the series may have further members that aren't given here. A pair of members is compared in the methods that have both. The methods disagree on it if two put it in opposite orders, each by more than any stated margin, and it's otherwise too close to tell if one is within that margin. Signs are counted likewise. A percentage is null where the mean size is within the margin. Agreement between methods doesn't show that they're right.", "quantities": [{"quantity": "the least kick that takes it off, in eV", "methods_and_checks": ["Molecular dynamics in r²SCAN in VASP, on few k-points, with each threshold found to within 3%. Where surfaces are compared, each has one site, chosen for its few bonds to the host, and beside a foreign atom if any is. It needn't be the easiest site. A group's atoms all get the same velocity, and the threshold for a recoil of just one of them could be quite different. A sample was searched again in other functionals. Three thresholds in r²SCAN were checked against electron-beam damage. A threshold's largest part is the energy to free an atom, which was checked by 24 elements' cohesive energies, without zero-point or spin–orbit terms. In r²SCAN those are a mean of 0.36 eV (6%) off, and the differences between elements 0.51 eV (25%), of which 94% have the right sign. The three thresholds meet the marks that were set beforehand, and those differences miss theirs, of 20%. Neither check has a surface of this sort, so it's unchecked."], "members": [{"member": "N replaced by 3 Cl: Cl from atom 62, with 1 bond to Ta", "note": "Its own record lists doubts.", "r²SCAN": 4.35}, {"member": "added Cl: Cl from atom 48, with 1 bond to Ta", "note": "Its own record lists doubts.", "r²SCAN": 4.5}]}, {"quantity": "the frozen removal energy, in eV", "methods_and_checks": ["In VASP, on few k-points. The energy to take the kicked atoms far away with every atom frozen, theirs and the slab's, as single points on the r²SCAN structure. The slab and the free atoms are each neutral, and each the lowest that a few starting spins led to. The other methods start from r²SCAN's electronic states, and only rVV10 has long-range dispersion. Nothing relaxes, so it's more than a desorption energy. It can't be measured."], "members": [{"member": "N replaced by 3 Cl: Cl from atom 62, with 1 bond to Ta", "note": "Its own record lists doubts.", "r²SCAN": 4.39, "r²SCAN+rVV10": 4.66, "PBEsol": 4.53, "RPBE": 3.92}, {"member": "added Cl: Cl from atom 48, with 1 bond to Ta", "note": "Its own record lists doubts.", "r²SCAN": 4.61, "r²SCAN+rVV10": 4.74, "PBEsol": 4.64, "RPBE": 4.18}], "agreement": {"margin": 0.1, "all methods": {"on_each_member's_sign": {"agree": 2, "disagree": 0}, "on_each_pair's_order": {"agree": 0, "disagree": 0, "too_close_to_tell": 1}}, "r²SCAN+rVV10 against r²SCAN": {"on_each_member's_sign": {"agree": 2, "disagree": 0}, "on_each_pair's_order": {"agree": 0, "disagree": 0, "too_close_to_tell": 1}, "mean_difference": 0.2, "mean_absolute_difference_as_percent_of_the_mean_size": 4.4, "mean_absolute_difference_in_changes_between_members_as_percent_of_their_mean_size": 63.6}, "PBEsol against r²SCAN": {"on_each_member's_sign": {"agree": 2, "disagree": 0}, "on_each_pair's_order": {"agree": 1, "disagree": 0}, "mean_difference": 0.085, "mean_absolute_difference_as_percent_of_the_mean_size": 1.9, "mean_absolute_difference_in_changes_between_members_as_percent_of_their_mean_size": 50.0}, "RPBE against r²SCAN": {"on_each_member's_sign": {"agree": 2, "disagree": 0}, "on_each_pair's_order": {"agree": 1, "disagree": 0}, "mean_difference": -0.45, "mean_absolute_difference_as_percent_of_the_mean_size": 10.0, "mean_absolute_difference_in_changes_between_members_as_percent_of_their_mean_size": 18.2}}}]}